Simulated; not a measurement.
{"formula": "Sr2ZnP2", "space_group": "Ibam", "property": "band gap under pressure", "method": {"name": "r²SCAN+rVV10, from cells of slightly less and more volume with the shape and atoms relaxed, at 0 K", "program": "dft", "known_error": "In our tests of r²SCAN on nine mostly stiff crystals without moments, the gap's dE/d ln V was on average 1.0 eV from the measured one and its dE/dP 7 meV per GPa, though a soft crystal's error per GPa can be many times that."}, "caution": "The crystal's structure or ground state is in some doubt; see the notes after the results.", "values": {"gap_slope_with_pressure_meV_per_GPa": -19.9, "gap_slope_with_log_volume_eV": 1.11, "least_direct_gap_slope_with_log_volume_eV": 1.17, "hydrostatic_bulk_modulus_GPa": 56.1}, "structure": {"cell": {"a": 6.443, "b": 12.456, "c": 6.173}, "sites": [["Sr", "8j", 0.1912, 0.3594, 0], ["Zn", "4a", 0, 0, 0.25], ["P", "8j", 0.2089, 0.1109, 0]], "relaxed_in": "r²SCAN+rVV10", "starting_structure": "a calculated one from the Open Quantum Materials Database"}, "ground_state": {"method": "r²SCAN+rVV10", "program": "dft", "energy_above_hull_meV_per_atom": 0, "band_gap_eV": 1.0, "magnetic_order": "none"}, "notes_on_the_results": {"notes": ["With 2% less and more volume (steps of 0.02 in ln V), and the shape and atoms relaxed, the pressure changes by +1.17 and −1.07 GPa, which is a bulk modulus of 56.1 GPa. Each 1% of volume changes a by 0.33%, b by 0.31% and c by 0.36%.", "The r²SCAN+rVV10 gap changes by −23 meV when squeezed and by +22 meV when stretched, so dE/d ln V is 1.11 eV and dE/dP is −19.9 meV per GPa.", "The least direct gap changes by −24 meV when squeezed and by +23 meV when stretched, so its dE/d ln V is 1.17 eV and its dE/dP is −20.9 meV per GPa.", "The remaining notes are on the crystal's structure and ground state.", "At its size, the gap in r²SCAN+rVV10 is typically 20 to 40% too narrow, by our tests, and can be under half the real one."]}, "run_times": {"this_property": ["r²SCAN+rVV10 relaxation in a fixed cell, 6 runs (10 atoms, 147 k-points): from 8 s (2 steps) to 15 s (4 steps) on 16 vCPUs (AMD EPYC), summing to 70 s.", "r²SCAN+rVV10 single point with band energies, 3 runs (10 atoms, 36 k-points, bands at 47 k-points): 14 to 15 s each on 4 vCPUs (AMD EPYC), summing to 43 s.", "Together these used 22 vCPU-minutes."]}}